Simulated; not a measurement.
{"formula": "Zr2Ni2Rh4B", "space_group": "I4/mmm", "property": "relaxed structure and formation energy", "method": {"name": "r²SCAN", "program": "dft", "known_error": "On magnetic metals in our tests, it missed measured formation enthalpies by 0.08 eV per atom and volumes by 2% on average. Its competing phases and elements may have used any of our builds. Put on one zero, their energies agreed within 0.13 meV per atom in nine of ten, but about one magnetic run in fifty ended in another state."}, "notes": ["A learned potential took the relaxation's first steps, and DFT finished it. No distortion of lower symmetry was looked for, except any that an order of spins or orbitals brings, so the crystal may be unstable against one.", "The hull is built from a list of measured and predicted phases of these elements, in the same method. Most of those were relaxed by a learned potential and then loosely by DFT, which in a few left the potential's cell as it was.", "In our tests the cohesive energies of 22 transition metals missed by 0.4 eV per atom on average, and a compound carries its elements' errors in proportion.", "The states at the Fermi level are averaged over about 0.1 eV.", "Our list of phases has no other structure of this formula, so none was compared."], "caution": "Some of these results are doubtful; see the notes after them.", "values": {"formation_energy_eV_per_atom": -0.784, "energy_above_hull_meV_per_atom": 0, "cohesive_energy_eV_per_atom": 6.19, "band_gap_eV": 0.0, "states_at_fermi_level_per_eV_per_atom": 0.55, "unenhanced_sommerfeld_coefficient_mJ_per_K2_per_mol_of_atoms": 1.29, "density_g_per_cm3": 9.79, "volume_Å3_per_atom": 13.61, "magnetic_order": "ferromagnetic", "kind_of_order_is_decided_in_this_method": false, "net_moment_μB_per_formula_unit": 0.38, "dimensions_of_bonding": 3, "is_polar": false, "nearest_neighbours_Å": {"Ni–B": 1.97, "Rh–B": 2.06, "Zr–Rh": 2.77}, "neighbours": {"Zr": "8 Rh at 2.77 Å and 4 Ni at 2.83 Å [cuboctahedron]", "Ni": "1 B at 1.97 Å, 8 Rh (4 at 2.69 and 4 at 2.85 Å) and 4 Zr at 2.83 Å", "Rh": "1 B at 2.06 Å, 4 Ni (2 at 2.69 and 2 at 2.85 Å), 4 Rh (2 at 2.75 and 2 at 2.91 Å) and 4 Zr at 2.77 Å", "B": "2 Ni at 1.97 Å and 4 Rh at 2.06 Å [BNi₂Rh₄ octahedron]"}, "shortest_distances_of_other_pairs_Å": {"Ni–Ni": 3.7, "Zr–Zr": 3.82}, "lowest_mixture_of_other_formulas": [{"formula": "Zr2Rh6B", "space_group": "Fm-3m", "share_of_atoms": 0.667, "formation_energy_eV_per_atom": -0.882, "structure_is_by_analogy": true}, {"formula": "ZrNi3", "space_group": "P6_3/mmc", "share_of_atoms": 0.222, "formation_energy_eV_per_atom": -0.441, "structure_is_from": "the Materials Project"}, {"formula": "Zr3Ni20B6", "space_group": "Fm-3m", "share_of_atoms": 0.081, "formation_energy_eV_per_atom": -0.426, "structure_is_from": "the Materials Project"}, {"formula": "ZrB2", "space_group": "P6/mmm", "share_of_atoms": 0.031, "formation_energy_eV_per_atom": -1.063, "structure_is_from": "the Materials Project"}], "energy_above_that_mixture_meV_per_atom": -31}, "structure": {"cell": {"a": 5.66, "c": 7.646}, "sites": [["Zr", "4d", 0, 0.5, 0.25], ["Ni", "4e", 0, 0, 0.2578], ["Rh", "8h", 0.257, 0.257, 0], ["B", "2a", 0, 0, 0]], "relaxed_in": "r²SCAN", "before_relaxation": {"source": "a calculated one from the Alexandria database", "space_group": "I4/mmm", "cell": {"a": 5.716, "c": 7.731}, "sites": [["Zr", "4d", 0, 0.5, 0.25], ["Ni", "4e", 0, 0, 0.2578], ["Rh", "8h", 0.2569, 0.2569, 0], ["B", "2a", 0, 0, 0]]}}, "notes_on_the_results": {"notes": ["The formation energy is relative to ω-Zr (lower in r²SCAN than its usual form), ferromagnetic fcc Ni, fcc Rh and α-rhombohedral B.", "The relaxed crystal is itself among the listed phases, one from Alexandria.", "The magnetic order is undecided, since the lowest states are too close to rank with confidence. DFT often gives a metal weak moments that the real one lacks, so this one's may not be real."]}, "run_times": {"relaxation_and_ground_state": ["The learned potential PET-OMat, first guess at the structure, which DFT may not use (9 atoms): 9 s on 4 vCPUs (AMD EPYC).", "r²SCAN single point, 13 runs: from 8 s (9 atoms, 7×7×7 k-mesh, light settings) to 39 s (18 atoms, 150 k-points, spin-polarised, light settings) on 4 vCPUs (AMD EPYC), summing to 4.4 min.", "r²SCAN single point, 4 runs (18 atoms, spin-polarised, light settings): from 20 s (192 k-points) to 39 s (256 k-points) on 16 vCPUs (AMD EPYC), summing to 2.0 min.", "r²SCAN relaxation (9 atoms, 7×7×7 k-mesh, spin-polarised, 5 steps): 15 s on 16 vCPUs (AMD EPYC).", "r²SCAN single point with band energies (9 atoms, 9×9×9 k-mesh, bands at 150 k-points, spin-polarised): 17 s on 16 vCPUs (AMD EPYC).", "Together these used 59 vCPU-minutes."]}}